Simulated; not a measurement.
{"material": "amorphous Sn₃₈Ga₃₂In₃₀ oxide", "family": "amorphous oxide semiconductors", "design": {"base": "Sn", "second": "In", "second_percent": 30, "third": "Ga", "third_percent": 32, "fourth": null, "fourth_percent": 0}, "nominal_atomic_percent": {"Ga": 11.9, "In": 11.15, "O": 62.83, "Sn": 14.13}, "method": "One cell of this glass, which learned potentials quenched from the melt and DFT then relaxed. One cell's values scatter about the glass's. Springs kept the hot anions from pairing. So fast a quench leaves more disorder than a real glass has, and the composition may really crystallise or unmix. VASP then calculated the cells in r²SCAN+rVV10 at one k-point, without spin. A cell counts as relaxed if no force is over 0.15 eV/Å. A learned potential proposes how the ions follow a strain or a field, and directions in which it slides are pinned. That can leave one cell's modulus a fifth too high. The moduli are Voigt's averages, an upper bound. Neighbours are counted within 1.32 times the cation's usual distance to its three nearest anions, and their means are over the cations. The mean bond length averages each kind of bond's median. The formation energy is from the elements' crystals and molecules, whose runs had their own cutoff and k-meshes, with no correction. The electrons' responses are plain r²SCAN's. ε∞ is from our DFT code, by perturbation theory on a 3×3×3 mesh, with the cells as VASP had relaxed them. The ions' part of κ is VASP's, with Born charges from a finite field at one k-point. The spectrum is VASP's, of independent electrons on a 3×3×3 mesh, with the empty bands raised by HSE06's shift. Tauc's line is fitted where α is 30,000 to 200,000 per cm, and no gap is given where it ends well below the cells' lowest transitions. The index is at 633 nm, from our DFT code's ε∞, with that spectrum's dispersion.", "check_against_measurements": {"summary": "Against measurements on dense films and bulk glasses of oxides and oxynitrides, this method's mean error, and its root-mean-square error in a change, were: density 1% low and 5% (45 cases); Young's modulus 18% low and 21% (29 cases); index 1% high and 3% (34 cases); dielectric constant κ 3% low and 37% (76 cases); Tauc gap 13% low and 23% (31 cases, and 1 with no value). Over amorphous materials of all sorts, they were 1% high and 2% for 50 bond lengths, and 1% high and 13% for 53 coordination numbers. No formation energy or thermal conductivity was compared. Those cases had ε∞ from VASP's finite field at one k-point, so the index and κ with our DFT code's ε∞ haven't been compared with measurements.", "properties": {"density": {"bar": "met", "least_change_taken_as_resolved": "12%"}, "Young's modulus": {"bar": "missed, with an error in a change of 21% (23% among films), against a bar of 11% and 64% for predicting no change", "least_change_taken_as_resolved": "26%"}, "refractive index": {"bar": "missed, with an error in a change of 4.1% among films, against a bar of 3.5% and 19% for predicting no change", "least_change_taken_as_resolved": "7%"}, "dielectric constant κ": {"bar": "missed, with an error in a change of 37% (45% among films), against a bar of 15% and 90% for predicting no change", "least_change_taken_as_resolved": "57%"}, "mean bond length": {"bar": "missed, with an error in a change of 2.7% among films, against a bar of 2% and 22% for predicting no change", "least_change_taken_as_resolved": "4%"}, "mean coordination number": {"bar": "missed, with an error in a change of 13% (15% among films), against a bar of 10% and 69% for predicting no change", "least_change_taken_as_resolved": "17%"}}}, "atoms_in_the_cell": {"Ga": 13, "In": 11, "O": 64, "Sn": 14}, "density_g_per_cm3": 6.467, "youngs_modulus_gpa": 132.97, "mean_coordination": 5.447, "mean_bond_length_angstrom": 2.044, "formation_energy_ev_per_atom": -1.844, "static_dielectric_constant": 14.845, "refractive_index": 2.107, "bulk_modulus_gpa": 119.446, "shear_modulus_gpa": 50.58, "electronic_dielectric_constant": 4.232, "hse06_gap_between_levels_at_gamma_ev": 2.259, "failures": [], "structure_from_the_learned_potential": {"cubic_cell_side_angstrom": 10.773, "positions_angstrom": {"Ga": [[10.569, 10.064, 10.126], [7.04, 1.393, 10.197], [2.796, 4.557, 10.405], [3.433, 6.319, 8.032], [5.353, 6.427, 5.549], [0.711, 10.275, 4.496], [7.376, 9.18, 5.414], [0.007, 2.302, 9.139], [2.77, 8.595, 5.961], [3.021, 4.103, 5.523], [8.752, 10.379, 8.076], [5.059, 3.013, 1.427], [2.068, 1.071, 6.831]], "In": [[2.791, 8.965, 9.406], [8.404, 5.116, 5.889], [5.357, 3.942, 7.929], [10.234, 8.069, 6.761], [3.564, 1.276, 9.527], [7.526, 4.988, 2.895], [9.729, 2.138, 6.122], [9.686, 2.375, 1.374], [5.129, 10.293, 0.872], [2.03, 1.906, 1.678], [8.492, 10.132, 2.143]], "O": [[2.76, 8.213, 2.381], [0.798, 6.441, 3.557], [7.938, 8.706, 7.257], [0.393, 0.668, 5.877], [3.735, 6.957, 9.926], [2.46, 7.901, 7.652], [4.321, 4.599, 0.833], [2.003, 0.208, 3.306], [2.576, 2.712, 10.633], [9.984, 6.077, 7.017], [9.032, 9.352, 0.139], [3.081, 10.754, 0.645], [4.742, 10.258, 3.116], [8.277, 3.059, 4.944], [3.689, 7.427, 4.864], [8.157, 8.103, 2.394], [4.645, 4.714, 6.073], [3.084, 10.449, 5.786], [8.938, 1.264, 2.869], [8.134, 2.802, 10.713], [9.252, 5.692, 4.058], [1.006, 8.698, 5.42], [3.567, 4.594, 8.719], [7.248, 4.948, 7.51], [9.634, 3.478, 8.08], [1.136, 5.322, 9.392], [7.402, 10.459, 4.057], [2.192, 5.394, 6.635], [1.797, 5.267, 1.158], [9.758, 0.816, 9.296], [2.148, 0.15, 8.495], [4.47, 1.868, 7.725], [9.084, 5.796, 9.977], [3.902, 2.151, 2.637], [1.15, 8.856, 10.644], [9.136, 8.423, 5.002], [2.809, 2.242, 5.482], [10.197, 7.024, 1.252], [7.025, 0.32, 1.011], [5.11, 7.102, 7.365], [6.583, 3.096, 2.534], [6.771, 7.598, 9.853], [6.711, 5.439, 4.718], [0.398, 0.49, 0.875], [7.127, 5.991, 1.183], [0.054, 3.264, 10.673], [6.912, 2.466, 8.439], [8.264, 0.702, 6.613], [6.19, 7.965, 4.687], [0.014, 3.889, 5.603], [0.537, 2.664, 2.85], [1.237, 2.615, 7.797], [4.712, 9.759, 9.436], [7.076, 10.698, 8.908], [5.238, 1.772, 10.77], [5.795, 9.899, 6.616], [6.122, 4.783, 9.796], [4.636, 6.273, 2.718], [2.365, 4.499, 3.844], [5.453, 8.283, 1.285], [9.62, 4.453, 1.959], [10.693, 9.426, 2.942], [5.641, 1.606, 5.158], [10.282, 9.351, 8.336]], "Sn": [[0.576, 4.683, 7.518], [10.712, 5.299, 0.315], [8.357, 7.451, 0.387], [3.844, 0.892, 4.283], [6.109, 8.706, 8.292], [1.61, 9.693, 1.664], [7.24, 1.694, 3.896], [7.98, 4.246, 9.246], [4.841, 8.244, 3.219], [2.659, 6.194, 2.773], [0.209, 4.45, 3.664], [9.871, 7.532, 3.319], [5.375, 6.344, 0.231], [6.216, 1.01, 7.134]]}}, "structure_relaxed_by_dft": {"cubic_cell_side_angstrom": 10.762, "positions_angstrom": {"Ga": [[10.559, 10.055, 10.114], [7.045, 1.391, 10.182], [2.788, 4.553, 10.394], [3.422, 6.314, 8.022], [5.347, 6.419, 5.544], [0.698, 10.265, 4.492], [7.375, 9.174, 5.415], [0.012, 2.299, 9.138], [2.768, 8.575, 5.944], [3.016, 4.097, 5.516], [8.745, 10.363, 8.07], [5.06, 3.013, 1.426], [2.064, 1.067, 6.828]], "In": [[2.782, 8.955, 9.403], [8.39, 5.108, 5.886], [5.349, 3.936, 7.924], [10.236, 8.053, 6.759], [3.562, 1.271, 9.515], [7.527, 4.983, 2.889], [9.716, 2.138, 6.133], [9.672, 2.378, 1.376], [5.13, 10.298, 0.873], [2.027, 1.906, 1.678], [8.497, 10.122, 2.143]], "O": [[2.767, 8.21, 2.376], [0.807, 6.442, 3.557], [7.93, 8.683, 7.263], [0.382, 0.667, 5.879], [3.721, 6.952, 9.923], [2.445, 7.902, 7.645], [4.309, 4.6, 0.841], [2.001, 0.207, 3.305], [2.572, 2.704, 10.62], [9.973, 6.066, 7.011], [9.01, 9.341, 0.129], [3.076, 10.741, 0.651], [4.736, 10.248, 3.111], [8.263, 3.055, 4.949], [3.678, 7.39, 4.839], [8.139, 8.09, 2.398], [4.644, 4.703, 6.071], [3.079, 10.433, 5.777], [8.95, 1.265, 2.884], [8.129, 2.81, 10.705], [9.254, 5.685, 4.067], [1.0, 8.674, 5.399], [3.556, 4.581, 8.704], [7.233, 4.963, 7.506], [9.623, 3.478, 8.073], [1.133, 5.33, 9.379], [7.396, 10.442, 4.043], [2.182, 5.403, 6.617], [1.796, 5.276, 1.16], [9.729, 0.823, 9.284], [2.13, 0.147, 8.498], [4.463, 1.861, 7.716], [9.076, 5.801, 9.965], [3.905, 2.143, 2.634], [1.146, 8.834, 10.643], [9.132, 8.415, 5.004], [2.804, 2.236, 5.472], [10.186, 7.025, 1.256], [7.029, 0.336, 1.029], [5.097, 7.103, 7.358], [6.583, 3.091, 2.536], [6.76, 7.581, 9.841], [6.704, 5.439, 4.704], [0.388, 0.493, 0.867], [7.124, 5.978, 1.176], [0.051, 3.275, 10.669], [6.915, 2.461, 8.418], [8.253, 0.687, 6.595], [6.177, 7.964, 4.69], [0.032, 3.873, 5.594], [0.538, 2.669, 2.844], [1.251, 2.618, 7.796], [4.701, 9.752, 9.431], [7.064, 10.678, 8.908], [5.237, 1.771, 10.752], [5.78, 9.885, 6.61], [6.104, 4.773, 9.793], [4.647, 6.272, 2.683], [2.38, 4.493, 3.825], [5.467, 8.287, 1.272], [9.609, 4.457, 1.959], [10.676, 9.415, 2.928], [5.638, 1.593, 5.148], [10.289, 9.339, 8.328]], "Sn": [[0.575, 4.676, 7.509], [10.704, 5.307, 0.316], [8.344, 7.446, 0.391], [3.839, 0.889, 4.277], [6.1, 8.7, 8.294], [1.605, 9.682, 1.665], [7.239, 1.69, 3.886], [7.968, 4.254, 9.24], [4.859, 8.238, 3.204], [2.668, 6.197, 2.774], [0.222, 4.451, 3.665], [9.861, 7.521, 3.322], [5.367, 6.337, 0.234], [6.206, 1.007, 7.118]]}}, "run_times": ["melt and quench on the learned potential PET-MAD-S 1.6, 6 runs (97 to 102 atoms): 6,411 to 10,142 s each on 4 vCPUs (AMD EPYC).", "r²SCAN response to a field in our DFT code, 4 runs (97 to 102 atoms): 24 to 35 s each on one H100."]}